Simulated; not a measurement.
{"formula": "Li5URh6", "space_group": "Cmmm", "property": "Bader charges", "method": {"name": "r²SCAN, with Bader's analysis of the density", "program": "our DFT code", "known_error": "In our tests on over 100 crystals, our DFT code's and VASP's mean charges of an element differed by 0.01 e in the median, and by about 0.3 e at most, in perchlorates, where our DFT code's match a calculation with all the electrons."}, "notes": ["Sites are numbered by element in the order of the structure's list, and are given only where an element's atoms differ by 0.05 e or more.", "A Bader charge is not an oxidation state: in a salt it's usually smaller, and in an alloy it also counts how the atoms share the space.", "Our own script averages the atoms' charges, and gives any maximum of the density on a bond between two like atoms of a non-metal or metalloid to those atoms.", "Electrons between the atoms, as in an electride, count as an atom's unless the density has a maximum there.", "The values leave out spin–orbit coupling.", "The remaining notes are on the crystal's structure and ground state.", "DFT can miss strong correlation in the 5f bands of uranium, so the real states at the Fermi level may be quite different."], "structure": {"cell": {"a": 4.293, "b": 12.426, "c": 5.995}, "sites": [["Li", "2a", 0, 0, 0], ["Li", "4i", 0, 0.3308, 0], ["Li", "4j", 0, 0.3258, 0.5], ["U", "2d", 0, 0, 0.5], ["Rh", "4l", 0, 0.5, 0.2408], ["Rh", "8n", 0, 0.1631, 0.2505]], "relaxed_in": "r²SCAN", "starting_structure": "a calculated one from the Alexandria database"}, "values": {"mean_charges_e": {"Li": 0.84, "U": 1.1, "Rh": -0.88}, "charges_of_unlike_sites_e": {"Rh1": -0.82, "Rh2": -0.91}, "mean_basin_volumes_Å3": {"Li": 2.9, "U": 16.9, "Rh": 21.4}}, "ground_state": {"method": "r²SCAN", "program": "our DFT code", "energy_above_hull_meV_per_atom": 14, "magnetic_order": "none"}, "run_times": {"this_property": ["Our DFT code, r²SCAN single point with Bader charges (12 atoms, 560 k-points): 34 s on 4 vCPUs (AMD EPYC)."]}}